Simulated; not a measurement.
{"formula": "CuGa", "space_group": "C2/m", "property": "Bader charges", "method": {"name": "r²SCAN, with Bader's analysis of the density", "program": "our DFT code", "known_error": "In our tests on over 100 crystals, our DFT code's and VASP's mean charges of an element differed by 0.01 e in the median, and by about 0.3 e at most, in perchlorates, where our DFT code's match a calculation with all the electrons."}, "notes": ["A Bader charge is not an oxidation state: in a salt it's usually smaller, and in an alloy it also counts how the atoms share the space.", "Our own script averages the atoms' charges, and gives any maximum of the density on a bond between two like atoms of a non-metal or metalloid to those atoms.", "Electrons between the atoms, as in an electride, count as an atom's unless the density has a maximum there."], "structure": {"cell": {"a": 8.191, "b": 3.001, "c": 5.861, "beta": 128.96}, "sites": [["Cu", "4i", 0.1918, 0, 0.1154], ["Ga", "4i", 0.4356, 0, 0.6688]], "relaxed_in": "r²SCAN", "starting_structure": "a calculated one from the Alexandria database"}, "values": {"mean_charges_e": {"Cu": -0.2, "Ga": 0.2}, "mean_basin_volumes_Å3": {"Cu": 13.2, "Ga": 14.8}}, "ground_state": {"method": "r²SCAN", "program": "our DFT code", "energy_above_hull_meV_per_atom": 54, "magnetic_order": "none"}, "notes_on_the_results": {"notes": ["The remaining notes are on the crystal's structure and ground state.", "The crystal lies 54 meV per atom above another structure of this formula, one from our own calculations in space group C2/m too but with its atoms arranged differently."]}, "run_times": {"this_property": ["Our DFT code, r²SCAN single point with Bader charges (4 atoms, 3,993 k-points): 33 s on 16 vCPUs (Intel Xeon)."]}}